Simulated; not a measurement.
{"what": "The passage of one Sb atom through graphene with a divacancy.", "series": ["Metals through graphene with a divacancy (the metal changes)", "Sb through openings in graphene (the opening changes)", "Sb through sheets with a divacancy (the sheet changes)"], "method": "Plane-wave PAW DFT in our DFT code, with a smooth cutoff about 390 eV, Gaussian smearing of 0.05 eV, a dipole correction and a search for lower electronic states at each minimum and top. Structures, and every value that names no other method, are from r²SCAN+rVV10 on a shifted 2×2 k-mesh, at its own lattice constant. The values of HSE06+rVV10, rev-vdW-DF2, RPBE are single points at those structures, and not their own minima or saddles. HSE06's rVV10 has our DFT code's own fitted damping. RPBE has no dispersion. Each value under energies includes the change that r²SCAN+rVV10 gave on a shifted 4×4 k-mesh. The periodic cell is neutral, with one guest, and the sheet free-standing, with no substrate, metal film or field. Energies are static, with no zero-point or thermal terms, and with collinear spin and no spin–orbit coupling.", "search": "The learned potential PET-MAD-S 1.6 proposed the structures: it dropped the atom on up to ten spots of each face (or of one, where they're alike) and put it at 16 random places in the sheet, all within 2.5 Å of the defect's middle, and relaxed 7 ways through, of which 1 had its minima relaxed in DFT. The minima and tops given here were then relaxed in r²SCAN+rVV10, with every atom free and the cell fixed, the tops by a climbing elastic band. The atom was also dropped into the widest channel in r²SCAN+rVV10 itself. The path is the lowest over all those hops, which may be joined through copies by symmetry. Hops that looked far lower than the highest weren't climbed. No path was tried on which the atom stays behind in place of one of the sheet's, so a lower route may exist.", "lab_check": "The barriers are unchecked, as we found no measured one for a metal's passage through a known opening. Against related measurements, mostly on supported sheets or bulk crystals, r²SCAN+rVV10 missed two of our marks. Taking a top under the free atom's energy plus 0.3 eV as passable, it gave 4 of 5 reported outcomes (3 of them inferred with DFT's help), but not the only one that was blocked, Au at bilayer silica. For K on graphene it gave a binding 46% (0.46 eV) stronger, and a height just over 7% lower, than those on graphite, against marks of 25% and 7%. It met our marks on 6 bond lengths in graphene's holes (1.2% off on average; 4 are EXAFS fits of N-doped carbon powders) and on adatoms' sites and magnetism (5 of 6 right, but not Co's site).", "known_errors": "The search can miss a lower path or minimum. A second one, with other random starts and twice the effort, moved 5 of 58 random cases' barriers by over 0.1 eV: one down by 0.4 eV (53%), and four up by 8 to 14%. Another learned potential led DFT to a barrier over 0.1 eV lower in 2 of 27 (by 4 to 5%), and to such a deeper minimum in 1 of 28 (by 7% of its binding). Cells about twice as large moved 10 barriers by 0.05 eV on average (1.5% of their mean, but 45% of the smallest), and their binding energies by up to 7%, though the cases that depend most on the k-mesh weren't among them. In 4 cases VASP, on the same structures, differed by up to 0.02 eV in the barrier (at most 8%) and up to 0.13 eV in the binding energy (29% of that one).", "definitions": "A minimum counts if the guest has pulled none of the sheet's atoms from its place and lies within 3.3 Å of the defect's axis, or else only where no other was found. A landing is the lowest such one that an atom dropped from that side relaxed into, which can lie within the sheet, or at which the proposed paths stopped at over 0.5 Å from the middle on that side, if the way from there has the same top. A barrier is the path's top over that landing, so it leaves out the energy to get away again afterwards. The binding energy is the free atom's and the empty sheet's, less that of the deepest minimum that counts, which needn't lie on the path. A height is over the sheet's middle plane, as that lies about the atom. The solid metal is rhombohedral Sb.", "empty_sheet": {"cell": "C70", "unstrained_lattice_constant_A": 2.455, "faces_are_alike": true, "widest_straight_channel_radius_to_the_nuclei_A": 1.77, "buckling_A": 0.01, "cell_moment_muB": {"r²SCAN+rVV10": 0.0, "HSE06+rVV10": 0.0, "rev-vdW-DF2": 0.0, "RPBE": 0.0}, "work_function_of_the_upper_face_eV": 4.47, "about": "This is the lowest form that was found from starts near the plain cut. One whose atoms have hopped to other sites could be lower.", "largest_move_as_the_opening_relaxed_A": 0.34}, "free_atom_moment_muB": {"r²SCAN+rVV10": 3.0, "HSE06+rVV10": 3.0, "rev-vdW-DF2": 3.0, "RPBE": 3.0}, "outcome": "In r²SCAN+rVV10 the opening holds the atom 4.0 eV more tightly than the perfect sheet does, so getting away costs more than passing.", "energies": {"barrier_from_above_eV": {"r²SCAN+rVV10": 0.99, "HSE06+rVV10": 0.78, "rev-vdW-DF2": 1.07, "RPBE": 1.18}, "binding_energy_eV": {"r²SCAN+rVV10": 4.22, "HSE06+rVV10": 4.37, "rev-vdW-DF2": 3.83, "RPBE": 2.81}, "top_over_the_free_atom_eV": {"r²SCAN+rVV10": -3.23, "HSE06+rVV10": -3.59, "rev-vdW-DF2": -2.76, "RPBE": -1.63}, "deepest_minimum_over_the_solid_metal_eV": {"r²SCAN+rVV10": -1.43}, "top_over_the_solid_metal_eV": {"r²SCAN+rVV10": -0.44}, "deepest_minimum_over_an_adatom_on_the_perfect_sheet_eV": {"r²SCAN+rVV10": -4.05, "HSE06+rVV10": -4.18, "rev-vdW-DF2": -3.65, "RPBE": -2.89}, "top_over_an_adatom_on_the_perfect_sheet_eV": {"r²SCAN+rVV10": -3.06, "HSE06+rVV10": -3.4, "rev-vdW-DF2": -2.58, "RPBE": -1.71}}, "agreement": {"barrier_from_above": "The 4 functionals span 0.40 eV (40% of r²SCAN+rVV10's value), and agree on the sign.", "binding_energy": "The 4 functionals span 1.56 eV (37% of r²SCAN+rVV10's value), and agree on the sign.", "top_over_the_free_atom": "The 4 functionals span 1.96 eV (61% of r²SCAN+rVV10's value), and agree on the sign."}, "rates": {"about": "log₁₀ of the passages a second of an atom at the upper landing, by Arrhenius's law with an assumed, and not calculated, attempt frequency of 10¹³ per second. It leaves out getting away on the far side, and the atom's leaving by easier ways.", "at_100_C": {"r²SCAN+rVV10": -0.4, "HSE06+rVV10": 2.5, "rev-vdW-DF2": -1.5, "RPBE": -2.9, "spread_in_decades": 5.4}, "at_400_C": {"r²SCAN+rVV10": 5.6, "HSE06+rVV10": 7.2, "rev-vdW-DF2": 5.0, "RPBE": 4.2, "spread_in_decades": 3.0}}, "landing_from_above": {"height_A": 1.12, "nearest_neighbours_A": {"C": [2.18, 2.18, 2.18, 2.18]}, "guest_hirshfeld_moment_muB": 0.01, "guest_bader_charge_e": 1.28, "sheet_bonds_opened": ["C–C from 1.81 to 2.73 Å", "C–C from 1.81 to 2.73 Å"], "largest_move_of_a_sheet_atom_A": 0.62, "cell_moment_muB": {"r²SCAN+rVV10": 1.0, "HSE06+rVV10": 1.0, "rev-vdW-DF2": 1.0, "RPBE": 1.0}, "work_function_of_the_upper_face_eV": 4.53}, "top_of_the_path": {"height_A": -0.0, "nearest_neighbours_A": {"C": [2.03, 2.03, 2.03, 2.03]}, "guest_hirshfeld_moment_muB": 0.0, "guest_bader_charge_e": 1.69, "sheet_bonds_opened": ["C–C from 1.81 to 2.91 Å", "C–C from 1.81 to 2.91 Å"], "largest_move_of_a_sheet_atom_A": 0.73, "cell_moment_muB": {"r²SCAN+rVV10": 0.0, "HSE06+rVV10": 0.0, "rev-vdW-DF2": 0.0, "RPBE": 0.0}, "work_function_of_the_upper_face_eV": 4.72, "energy_of_bending_the_sheet_alone_eV": 3.58}, "path": {"about": "From above to below, in r²SCAN+rVV10, without the finer mesh. Energies count from the landing from above, and the images' include the smearing's entropy.", "steps": [{"minimum_eV": 0.0, "height_A": 1.12, "nearest_neighbours_A": {"C": [2.18, 2.18, 2.18, 2.18]}}, {"hop": "climbed", "top_eV": 0.99, "images_height_A": [1.12, 1.04, -0.0, -1.02, -1.12], "images_eV": [0.0, 0.17, 0.99, 0.21, 0.0], "images_cell_moment_muB": [1.0, 1.0, 0.0, 1.0, 1.0]}, {"minimum_eV": 0.0, "height_A": -1.12, "nearest_neighbours_A": {"C": [2.18, 2.18, 2.18, 2.18]}}], "crosses_this_far_from_the_axis_A": 0.0}, "structures": {"about": "Cartesian positions in Å, from r²SCAN+rVV10, of the guest and of 24 of the sheet's atoms about its way.", "cell": [[14.728, 0.0, 0.0], [-7.364, 12.755, 0.0], [0.0, 0.0, 14.0]], "empty": ["C -1.94 2.46 0.00", "C -0.87 1.54 0.00", "C -1.89 3.87 0.00", "C 1.89 -3.87 0.01", "C 0.87 -1.54 0.00", "C 1.94 -2.46 0.00", "C 1.77 0.02 0.00", "C 3.10 -0.45 0.00", "C 0.43 2.20 0.00", "C 1.69 1.48 0.00", "C 0.53 3.72 0.00", "C 3.20 -1.84 0.01", "C 4.29 0.30 0.00", "C 2.95 2.32 0.00", "C -4.29 -0.30 0.00", "C -4.23 -1.71 0.00", "C -2.95 -2.32 0.00", "C -3.10 0.45 0.00", "C -1.77 -0.02 0.00", "C -3.20 1.84 0.00", "C -0.53 -3.72 0.00", "C 0.64 -4.52 0.00", "C -1.69 -1.48 0.00", "C -0.43 -2.20 0.00"], "landing_from_above": ["Sb 0.00 0.00 1.36", "C -1.80 2.48 0.27", "C -0.53 1.88 0.39", "C -1.82 3.90 0.09", "C 1.82 -3.90 0.09", "C 0.53 -1.88 0.39", "C 1.80 -2.48 0.28", "C 1.89 0.48 0.39", "C 3.05 -0.31 0.28", "C 0.65 2.56 0.13", "C 1.89 1.84 0.13", "C 0.63 3.95 -0.07", "C 3.03 -1.75 0.28", "C 4.29 0.37 0.09", "C 3.11 2.52 -0.07", "C -4.29 -0.37 0.10", "C -4.31 -1.79 -0.03", "C -3.11 -2.52 -0.06", "C -3.05 0.31 0.28", "C -1.89 -0.48 0.39", "C -3.03 1.75 0.28", "C -0.63 -3.95 -0.06", "C 0.61 -4.63 -0.03", "C -1.89 -1.84 0.14", "C -0.65 -2.56 0.14"], "top_of_the_path": ["Sb 0.00 0.00 0.00", "C -1.79 2.49 -0.21", "C -0.52 1.92 -0.38", "C -1.83 3.92 -0.24", "C 1.83 -3.92 0.24", "C 0.52 -1.92 0.40", "C 1.79 -2.49 0.22", "C 1.92 0.51 -0.38", "C 3.05 -0.31 -0.21", "C 0.67 2.61 -0.54", "C 1.93 1.88 -0.54", "C 0.65 4.00 -0.47", "C 3.01 -1.74 0.01", "C 4.31 0.38 -0.24", "C 3.14 2.56 -0.47", "C -4.31 -0.38 0.25", "C -4.33 -1.80 0.33", "C -3.14 -2.56 0.47", "C -3.06 0.31 0.22", "C -1.92 -0.51 0.40", "C -3.01 1.74 0.01", "C -0.65 -4.00 0.47", "C 0.61 -4.65 0.33", "C -1.93 -1.88 0.55", "C -0.67 -2.61 0.55"]}, "run_times": ["relaxation with r²SCAN+rVV10 in our DFT code (2 atoms): 4 s on 8 vCPUs (AMD EPYC).", "starting structures, relaxed by the learned potential PET-MAD-S 1.6 (70 atoms): 71 s on 4 vCPUs (AMD EPYC).", "r²SCAN+rVV10 relaxations in our DFT code, with searches for lower electronic states, 21 runs (70 to 71 atoms): 85 to 155 s each on 16 vCPUs (AMD EPYC).", "a search for resting places and paths, by the learned potential PET-MAD-S 1.6 (71 atoms): 638 s on 8 vCPUs (AMD EPYC).", "r²SCAN+rVV10 climbing elastic band in our DFT code, with a search for lower electronic states at its top, 2 runs (71 atoms): 636 to 685 s each on 16 vCPUs (AMD EPYC).", "single points in our DFT code, with searches for lower electronic states, by r²SCAN+rVV10, rev-vdW-DF2, RPBE, 4 runs (1 to 71 atoms): 74 to 543 s each on 16 vCPUs (AMD EPYC).", "HSE06+rVV10 single point in our DFT code, started from r²SCAN+rVV10's, with searches for lower electronic states, 4 runs (1 to 71 atoms): 20 to 41 s each on one H200.", "single points in our DFT code, with searches for lower electronic states, by r²SCAN+rVV10 (70 atoms): 205 s on 16 vCPUs (AMD EPYC).", "r²SCAN+rVV10 relaxation of the solid metal in our DFT code (2 atoms): 18 s on 8 vCPUs (Intel Xeon)."]}